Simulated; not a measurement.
{"title": "C₂H₅* + H* → C₂H₆(g), at two top atoms that face each other across a trough (In–C₂H₅ and P–H) on InP(110)", "sort": "recombinative desorption", "process": "epitaxy on InP from the vapour, or its doping, pretreatment or contamination", "equation": "C₂H₅* + H* → C₂H₆(g)", "surface": "InP(110): unreconstructed, and the face of cleavage rather than the usual one of growth. It is clean but for the reacting site. The site is two top atoms that face each other across a trough (In and P), of which the first bears C₂H₅ and the second H. In the equation, * marks a group on the surface.", "series": [{"series": "recombinative desorption, as the reaction changes (crystal: InP; face: (110); cover of the other sites: none; site: two top atoms that face each other across a trough)", "what_changes": "the reaction", "here": "C₂H₅* + H* → C₂H₆(g), at two top atoms that face each other across a trough (In–C₂H₅ and P–H)"}, {"series": "recombinative desorption, as the site changes (reaction: C₂H₅* + H* → C₂H₆(g); crystal: InP; face: (110); cover of the other sites: none)", "what_changes": "the site", "here": "at two top atoms that face each other across a trough (In–C₂H₅ and P–H)"}, {"series": "recombinative desorption, as the crystal changes (reaction: C₂H₅* + H* → C₂H₆(g); face: (110); cover of the other sites: none; site: two top atoms that face each other across a trough)", "what_changes": "the crystal", "here": "InP, at two top atoms that face each other across a trough (In–C₂H₅ and P–H)"}], "method": {"slab": "The slab has 5 atomic layers, and was built at the bulk's r²SCAN+rVV10 lattice constants. Its lowest layer is held, as is the underside's ending of H. The top's reconstruction and cover were chosen, and weren't tested against others. For this record DFT relaxed all but the 24 held atoms of the slab's 80 (In₃₀P₃₀C₂H₁₈), in a periodic cell of 12.49 by 11.77 Å at 90° (1.47 nm²) that is 27.5 Å high.", "dft": "Plane-wave PAW DFT in our DFT code, with a cutoff of 510 eV (around which the plane waves fade out), a 2×2 mesh of k-points shifted from Γ by 0.5 and 0.5 of a step, Gaussian smearing of 0.02 eV and a dipole correction. Each gas is one molecule in a box, at the same cutoff. Structures were converged on r²SCAN+rVV10's own forces, to 0.03 eV/Å unless a doubt says otherwise, by our optimiser, in which a learned potential only chooses the next point. Each energy is then a single point with a search for lower electronic states, magnetic ones included. The values in HSE06-D3(BJ), rev-vdW-DF2, RPBE and ωB97M-V are such single points on r²SCAN+rVV10's structures, and not those methods' own minima or saddles. RPBE has no dispersion term, so can put a state that dispersion binds, as it does a large adsorbed molecule, far too high.", "search": "Paths were searched with the potential PET-MAD (PET-MAD-S 1.6, learned from r²SCAN without spin), with D3(BJ) added. From 1 choice of reacting atoms it relaxed 112 poses with the bonds half made, tried to climb from 16 of them to saddles, and drove the bonds from 10 other starts, and found 9 paths, repeats included. 2 of the lowest paths were then tried in DFT. The record gives one that runs downhill from the gas if there is one, and otherwise the lowest, preferring those without side reactions. Each saddle has a negative curvature in DFT, and was followed down on both sides. A lower path, or another reaction altogether, may exist.", "zero_point_terms": "They are harmonic, from the vibrations of 16 atoms at and around the reacting bonds, with all the others held. Each is for r²SCAN+rVV10's own states, and needn't suit a method whose value is between others.", "warnings": "The optimiser's points go through the program's interface for dynamics, which can warn of a trajectory's energy whenever the search jumps to an unrelated structure. A real change of electronic state at a given structure shows against its single point, and is then listed as a doubt."}, "known_errors": ["This sort of step missed our check against measurements. Against 6 measured barriers to the desorption of H₂ from Si, Ge and diamond, and of HCl and HBr from Ge, with zero-point terms added and the lowest of our mechanisms for each, r²SCAN+rVV10 was off by 0.33 eV on average (15% of their mean size), and too high in 4. On the same structures the error was 0.34 eV (15%) in HSE06-D3(BJ), 0.43 eV (19%) in rev-vdW-DF2, 0.49 eV (21%) in RPBE. Of 8 differences over 0.3 eV between those cases, r²SCAN+rVV10 had the right sign in 8, and was off by 0.63 eV (39%) on average. Most of the references rest on desorption peaks with an assumed prefactor, and are uncertain by about 15%. The largest misses, on diamond, are each for one mechanism. ", "In 94 random steps of this kind, a second search with two to four times the tries found a path more than 0.1 eV lower, or one with no barrier, in 6, where barriers averaged 1.0 eV. Six slower ones hadn't ended, and neither search can find a mechanism that wasn't among its routes.", "On our structures, mostly of non-metals, VASP's single points repeated 133 of r²SCAN+rVV10's barriers to 0.008 eV on average (1% of their mean size), and 159 reaction energies to 0.012 eV (1%). A finer k-mesh moved such values by under 0.01 eV on average (under 1%), and by 0.17 eV at most.", "Energies are electronic ones, extrapolated to no smearing, with no zero-point, thermal or entropy terms and no spin–orbit coupling. They hold for this slab and coverage, and the slab's size wasn't varied for this case."], "reacting_bonds": {"site_and_mechanism": "the two groups join and leave", "bonds_to_form": ["C74–H73"], "bonds_to_break": ["In8–C74", "P10–H73"]}, "outcome": "One saddle was found on the path.", "values": [{"quantity": "barrier", "definition": "The energy of the saddle less that of the surface before the step.", "eV": {"r²SCAN+rVV10": 0.98, "HSE06-D3(BJ)": 1.07, "rev-vdW-DF2": 0.96, "RPBE": 1.11, "ωB97M-V": 1.36}, "agreement": "The slab's 4 methods with dispersion span 0.40 eV, or 41% of r²SCAN+rVV10's value.", "zero_point_term_to_add_eV": {"r²SCAN+rVV10": -0.07}}, {"quantity": "reverse barrier", "definition": "The energy of the saddle less that of the path's end.", "eV": {"r²SCAN+rVV10": 1.76, "HSE06-D3(BJ)": 1.83, "rev-vdW-DF2": 1.69, "RPBE": 1.9, "ωB97M-V": 2.15}, "agreement": "The slab's 4 methods with dispersion span 0.46 eV, or 26% of r²SCAN+rVV10's value.", "zero_point_term_to_add_eV": {"r²SCAN+rVV10": -0.16}}, {"quantity": "reaction energy", "definition": "The energy of the products apart less that of the surface before the step. It's negative where the step releases energy. The surface after is the lowest of 2 relaxed forms.", "eV": {"r²SCAN+rVV10": -0.48, "HSE06-D3(BJ)": -0.43, "rev-vdW-DF2": -0.51, "RPBE": -0.96, "ωB97M-V": -0.46}, "agreement": "The slab's 4 methods with dispersion agree on the sign, and span 0.08 eV, or 17% of r²SCAN+rVV10's value. RPBE, without dispersion, has the same sign as r²SCAN+rVV10.", "zero_point_term_to_add_eV": {"r²SCAN+rVV10": 0.06}}, {"quantity": "reaction energy before anything leaves", "definition": "The energy of the path's end less that of the surface before the step.", "eV": {"r²SCAN+rVV10": -0.78, "HSE06-D3(BJ)": -0.76, "rev-vdW-DF2": -0.73, "RPBE": -0.79, "ωB97M-V": -0.79}, "agreement": "The slab's 4 methods with dispersion agree on the sign, and span 0.06 eV, or 8% of r²SCAN+rVV10's value. RPBE, without dispersion, has the same sign as r²SCAN+rVV10.", "zero_point_term_to_add_eV": {"r²SCAN+rVV10": 0.09}}, {"quantity": "desorption energy of what leaves", "definition": "The energy of the products apart less that of the path's end. It includes the surface's relaxation afterwards, and no barrier to it was searched for.", "eV": {"r²SCAN+rVV10": 0.29, "HSE06-D3(BJ)": 0.33, "rev-vdW-DF2": 0.23, "RPBE": -0.17, "ωB97M-V": 0.33}, "agreement": "The slab's 4 methods with dispersion agree on the sign, and span 0.10 eV, or 34% of r²SCAN+rVV10's value. RPBE, without dispersion, has the opposite sign to r²SCAN+rVV10.", "zero_point_term_to_add_eV": {"r²SCAN+rVV10": -0.02}}], "rate_constants": {"about": "log₁₀ of rates in s⁻¹ over one saddle at one site, by harmonic transition-state theory. Each takes its method's energies, and r²SCAN+rVV10's quantum vibrations of the atoms that the zero-point terms cover, with those under 50 cm⁻¹ raised to that. The spread is that of the methods with dispersion. It isn't the whole error, since tunnelling, other paths, anharmonic motion and the other atoms' entropy are left out. None is given where a barrier is too low for the theory, or from a molecule that the method binds by under 3kT. They haven't been checked against measurements, and aren't rates of growth or etching.", "tables": [{"of": "From the surface before the step over the saddle.", "rates": [{"celsius": 400, "log10_per_second": {"r²SCAN+rVV10": 5.7, "HSE06-D3(BJ)": 5.1, "rev-vdW-DF2": 5.9, "RPBE": 4.8, "ωB97M-V": 2.9}, "spread_in_decades": 3.0}, {"celsius": 550, "log10_per_second": {"r²SCAN+rVV10": 7.0, "HSE06-D3(BJ)": 6.5, "rev-vdW-DF2": 7.1, "RPBE": 6.3, "ωB97M-V": 4.7}, "spread_in_decades": 2.4}, {"celsius": 700, "log10_per_second": {"r²SCAN+rVV10": 7.9, "HSE06-D3(BJ)": 7.5, "rev-vdW-DF2": 8.0, "RPBE": 7.3, "ωB97M-V": 5.9}, "spread_in_decades": 2.1}]}, {"of": "Backwards from the path's end over the saddle. The molecule can desorb instead, so this doesn't rank gases by how readily they react.", "rates": [{"celsius": 400, "log10_per_second": {"r²SCAN+rVV10": -0.4, "HSE06-D3(BJ)": -0.9, "rev-vdW-DF2": 0.1, "RPBE": null, "ωB97M-V": -3.3}, "spread_in_decades": 3.4}, {"celsius": 550, "log10_per_second": {"r²SCAN+rVV10": 1.8, "HSE06-D3(BJ)": 1.4, "rev-vdW-DF2": null, "RPBE": null, "ωB97M-V": -0.6}}, {"celsius": 700, "log10_per_second": {"r²SCAN+rVV10": 3.4, "HSE06-D3(BJ)": 3.0, "rev-vdW-DF2": null, "RPBE": null, "ωB97M-V": 1.4}}]}]}, "states": {"about": "All of these are r²SCAN+rVV10's, unless a key names another method. An atom's number is its place in the cell, and a bonded neighbour is any atom within about 1.3 times the sum of the covalent radii, which at a saddle can be a mere contact. Energies count from the surface before the step, with any arriving gas far away. An imaginary wavenumber is from DFT's curvature along a direction that the optimiser's model gave, so its size is a lower limit. A slab's gap and edges are those of the whole thin slab at its k-points, surface states and underside included, so they aren't the material's own. Those points omit Γ, so they can overstate even the slab's gap, and serve only to compare states. Where a molecule has no bound empty level, its LUMO is a state of its box. The dipole is the whole cell's, and is positive where its positive end is on top.", "in_order": [{"state": "the surface before the step", "is": "a minimum", "energy_eV": 0.0, "lengths_Å": {"C74–H73": 3.28, "In8–C74": 2.19, "P10–H73": 1.41}, "bonded_neighbours_Å": {"In8": "C74 2.19, P5 2.59, P4 2.59, P20 2.62", "P10": "H73 1.41, In1 2.57, In2 2.57, In22 2.62", "H73": "P10 1.41", "C74": "H79 1.09, H80 1.10, C75 1.52, In8 2.19"}, "bader_charges_e": {"In8": 1.01, "P10": -0.17, "H73": -0.48, "C74": -0.3}, "gap_eV": {"r²SCAN+rVV10": 1.83, "HSE06-D3(BJ)": 2.29}, "band_edges_from_the_vacuum_eV": {"r²SCAN+rVV10": {"highest_filled": -5.42, "lowest_empty": -3.59}, "HSE06-D3(BJ)": {"highest_filled": -5.68, "lowest_empty": -3.39}}, "dipole_e_Å": 0.04}, {"state": "the path's start", "is": "a minimum", "energy_eV": 0.0, "lengths_Å": {"C74–H73": 3.19, "In8–C74": 2.19, "P10–H73": 1.42}}, {"state": "the saddle", "is": "a saddle", "energy_eV": 0.98, "lengths_Å": {"C74–H73": 1.55, "In8–C74": 2.41, "P10–H73": 1.66}, "angles_deg": {"In8–C74–H73": 133, "P10–H73–C74": 161}, "imaginary_wavenumber_per_cm": 1179, "bonded_neighbours_Å": {"In8": "C74 2.41, P5 2.56, P4 2.57, P20 2.60", "P10": "H73 1.66, In2 2.52, In1 2.55, In22 2.61", "H73": "P10 1.66", "C74": "H80 1.09, H79 1.09, C75 1.51, In8 2.41"}, "bader_charges_e": {"In8": 0.97, "P10": -0.76, "H73": 0.11, "C74": -0.38}, "gap_eV": {"r²SCAN+rVV10": 1.79, "HSE06-D3(BJ)": 2.21}, "dipole_e_Å": 0.15}, {"state": "the path's end", "is": "a minimum", "energy_eV": -0.78, "lengths_Å": {"C74–H73": 1.09, "In8–C74": 3.12, "P10–H73": 3.62}, "bonded_neighbours_Å": {"In8": "P4 2.51, P5 2.52, P20 2.52", "P10": "In1 2.51, In2 2.51, In22 2.57", "H73": "C74 1.09", "C74": "H73 1.09, H80 1.10, H79 1.10, C75 1.52"}, "bader_charges_e": {"In8": 0.92, "P10": -0.83, "H73": 0.02, "C74": 0.01}, "gap_eV": {"r²SCAN+rVV10": 1.98, "HSE06-D3(BJ)": 2.39}, "dipole_e_Å": 0.12}, {"state": "the surface after the step", "is": "a minimum", "bonded_neighbours_Å": {"In8": "P5 2.51, P4 2.51, P20 2.52", "P10": "In1 2.51, In2 2.51, In22 2.57"}, "bader_charges_e": {"In8": 0.87, "P10": -0.82}, "gap_eV": {"r²SCAN+rVV10": 1.96, "HSE06-D3(BJ)": 2.37}, "band_edges_from_the_vacuum_eV": {"r²SCAN+rVV10": {"highest_filled": -5.62, "lowest_empty": -3.65}, "HSE06-D3(BJ)": {"highest_filled": -5.82, "lowest_empty": -3.45}}, "dipole_e_Å": -0.02}, {"state": "the leaving gas", "is": "a molecule of C₂H₆", "lengths_Å": {"C74–H73": 1.09}, "bonded_neighbours_Å": {"H73": "C74 1.09", "C74": "H80 1.09, H79 1.09, H73 1.09, C75 1.52"}, "bader_charges_e": {"H73": -0.02, "C74": 0.06}, "homo_lumo_gap_eV": {"r²SCAN+rVV10": 8.37, "HSE06-D3(BJ)": 8.77}}]}, "structures": {"about": "Positions in Å of the reacting groups and the atoms that hold them, with the vacuum along +z. The slab is periodic in its plane, so two bonded atoms may be printed a cell apart. The minima and saddles are r²SCAN+rVV10's.", "the path's start": "In1 -0.23 11.41 15.27; In2 4.41 11.42 15.29; P4 2.10 4.10 16.01; P5 6.20 4.13 16.00; In8 4.14 5.69 15.90; P10 2.09 10.35 15.57; P20 4.17 7.18 13.74; In22 2.13 8.64 13.58; H73 2.10 9.48 16.69; C74 3.96 7.06 17.60; C75 4.31 6.39 18.93; H76 4.17 7.07 19.77; H77 3.68 5.51 19.11; H78 5.34 6.05 18.94; H79 4.58 7.93 17.42; H80 2.91 7.39 17.60", "the saddle": "In1 -0.10 11.31 15.33; In2 4.29 11.34 15.29; P4 2.07 4.09 15.99; P5 6.21 4.19 16.03; In8 4.11 5.63 15.71; P10 2.13 10.16 15.81; P20 4.16 7.21 13.65; In22 2.13 8.72 13.63; H73 2.66 8.84 16.67; C74 3.38 7.51 17.02; C75 3.36 7.36 18.53; H76 2.84 8.18 19.03; H77 2.85 6.43 18.83; H78 4.37 7.32 18.93; H79 4.19 8.06 16.55; H80 2.49 7.24 16.46", "the path's end": "In1 0.00 11.28 15.32; In2 4.16 11.28 15.32; P4 2.08 4.14 15.97; P5 6.24 4.14 15.97; In8 4.16 5.41 15.35; P10 2.08 10.04 15.97; P20 4.16 7.28 13.66; In22 2.08 8.75 13.75; H73 4.10 8.19 18.34; C74 4.12 7.19 17.92; C75 4.27 6.12 18.99; H76 3.45 6.17 19.71; H77 4.27 5.11 18.56; H78 5.21 6.24 19.54; H79 4.97 7.18 17.22; H80 3.18 7.08 17.36"}, "run_times": ["relaxations with the learned potential PET-MAD and D3(BJ) (80 atoms): 62 s on 8 vCPUs (AMD EPYC).", "search for the step's paths with the learned potential PET-MAD and D3(BJ) (80 atoms): 865 s on 16 vCPUs (Intel Xeon).", "r²SCAN+rVV10 relaxation in our DFT code, with the learned potential PET-MAD choosing the steps, 3 runs (72 to 80 atoms): 76 to 127 s each on 16 vCPUs (AMD EPYC, Intel Xeon, Intel Xeon 6975P-C).", "r²SCAN+rVV10 single point in our DFT code, with a search for lower electronic states, 7 runs (72 to 80 atoms): 103 to 265 s each on 16 vCPUs (AMD EPYC, Intel Xeon, Intel Xeon 6975P-C).", "r²SCAN+rVV10 search for saddles and their ends in our DFT code, with the learned potential PET-MAD choosing the steps (80 atoms): 575 s on 16 vCPUs (AMD EPYC).", "r²SCAN+rVV10 relaxation of a molecule in our DFT code, with the learned potential PET-MAD choosing the steps (8 atoms): 18 s on 8 vCPUs (AMD EPYC).", "r²SCAN+rVV10 single point of a molecule in our DFT code, with a search for lower electronic states (8 atoms): 23 s on 8 vCPUs (AMD EPYC).", "rev-vdW-DF2 single point of a molecule in our DFT code, with a search for lower electronic states (8 atoms): 16 s on 8 vCPUs (AMD EPYC).", "RPBE single point of a molecule in our DFT code, with a search for lower electronic states (8 atoms): 10 s on 8 vCPUs (AMD EPYC).", "HSE06-D3(BJ) single point of a molecule in our DFT code, with a search for lower electronic states (8 atoms): 15 s on 8 vCPUs (AMD EPYC).", "ωB97M-V single point of a molecule in our DFT code, with a search for lower electronic states (8 atoms): 45 s on 8 vCPUs (AMD EPYC).", "rev-vdW-DF2 single point in our DFT code, with a search for lower electronic states (80 atoms): 76 s on 16 vCPUs (AMD EPYC).", "RPBE single point in our DFT code, with a search for lower electronic states (80 atoms): 53 s on 16 vCPUs (AMD EPYC).", "HSE06-D3(BJ) single point in our DFT code, with a search for lower electronic states (80 atoms): 29 s on one H100.", "ωB97M-V single point in our DFT code, with a search for lower electronic states (80 atoms): 66 s on one H100.", "rev-vdW-DF2 single points on 3 structures in our DFT code, with a search for lower electronic states (80 atoms): 433 s on 16 vCPUs (Intel Xeon).", "RPBE single points on 3 structures in our DFT code, with a search for lower electronic states (80 atoms): 178 s on 16 vCPUs (AMD EPYC).", "HSE06-D3(BJ) single points on 3 structures in our DFT code, with a search for lower electronic states (80 atoms): 61 s on one H100.", "ωB97M-V single points on 3 structures in our DFT code, with a search for lower electronic states (80 atoms): 187 s on one H100.", "r²SCAN+rVV10 force constants by finite differences in our DFT code, 4 runs (72 to 80 atoms): 1,275 to 2,705 s each on 16 vCPUs (AMD EPYC, Intel Xeon).", "r²SCAN+rVV10 force constants by finite differences in our DFT code (8 atoms): 128 s on 8 vCPUs (AMD EPYC)."]}